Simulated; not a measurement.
{"formula": "Co3Pd5", "space_group": "P4/mmm", "property": "orbital make-up of the electronic states", "method": {"name": "r²SCAN, with Löwdin's projections of the states", "program": "our DFT code", "known_error": "In our tests on 61 crystals, our DFT code and VASP agreed within 0.05 eV on a centre and 1 point on a share nine times in ten, but another choice of orbitals often changes a share by 10 to 60% of itself, and typically moves a centre by 0.1 eV, or by 0.3 for an early metal's d and 0.7 for a metal's p."}, "notes": ["Our DFT code projects the states on free atoms' orbitals, made orthogonal by Löwdin's method, and our own script averages over energy, so counts and shares are approximate.", "A shell's centre is the mean energy of the middle 80% of its filled states, over all its element's atoms, and its marks are the means around their 10% and 90% points. Its count includes its share of the bonds, so a formally empty shell has one too.", "Energies are from the Fermi level, and states are counted down to −12 eV. A shell may have gaps between its marks, so its centre is a mean and needn't be a level. Weight in a distant band can pull a mark far out, and the centre too.", "Densities of states are of both spins, and are converged to about 5%, except beside narrow peaks and in dips. Those at the Fermi level are averaged over about 0.1 eV, so beside a steep edge they take in its tail.", "The rest of the states lies in shells that aren't named, such as most elements' outer s, or in no orbital, as between the atoms. Most metals' empty p shells aren't projected on, so their neighbours' counts and shares take in part of that weight.", "The remaining notes are on the crystal's structure and ground state.", "r²SCAN puts the magnetic metals Cr, Fe and Co too low in energy beside many of their compounds, so one that has been made can seem unstable, most of all where that element is among its competing phases.", "r²SCAN can give a metal moments that are too large, or that the real one lacks, and can choose the wrong order."], "values": {"filled_shells": {"Co 3d": {"electrons_per_atom": 7.6, "centre_eV": -2.75, "lower_mark_eV": -4.9, "upper_mark_eV": -0.6}, "Pd 4d": {"electrons_per_atom": 9.3, "centre_eV": -3.08, "lower_mark_eV": -5.1, "upper_mark_eV": -1.1}}, "states_at_the_fermi_level_per_eV_per_atom": 0.79, "mean_states_per_eV_per_atom_in_ranges_from_the_fermi_level": {"−1.5 to 0 eV": 1.32, "−0.3 to 0 eV": 0.83, "0 to 0.3 eV": 0.71, "0 to 1.5 eV": 0.8}, "shares_at_the_fermi_level_percent": {"Co 3d": 54, "Pd 4d": 30, "the rest": 16}, "states_at_the_fermi_level_per_eV_per_atom_of_its_element": {"Co 3d": 1.14, "Pd 4d": 0.38}}, "structure": {"cell": {"a": 2.688, "c": 15.078}, "sites": [["Co", "1a", 0, 0, 0], ["Co", "2h", 0.5, 0.5, 0.377], ["Pd", "1b", 0, 0, 0.5], ["Pd", "2g", 0, 0, 0.2583], ["Pd", "2h", 0.5, 0.5, 0.1193]], "relaxed_in": "r²SCAN", "starting_structure": "a calculated one from the Alexandria database"}, "ground_state": {"method": "r²SCAN", "program": "our DFT code", "energy_above_hull_meV_per_atom": 23, "magnetic_order": "ferromagnetic"}, "notes_on_the_results": {"notes": ["Within 1.5 eV of the Fermi level the density of states, per eV and atom and averaged over about 0.1 eV, is highest (1.98) at −1.45 eV. Within 1.5 eV of the Fermi level it is lowest (0.32) at the upper end of that range."]}, "run_times": {"this_property": ["Our DFT code, r²SCAN single point with density of states (8 atoms, 507 k-points, 2,880-point k-mesh for the density of states, spin-polarised): 20 s on 16 vCPUs (AMD EPYC)."]}}